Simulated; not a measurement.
{"formula": "La6MgGe2", "space_group": "Immm", "property": "electric field gradients and quadrupole couplings", "method": {"name": "r²SCAN", "program": "dft", "known_error": "These runs use the DFT code's usual PAW data, as the ground state did."}, "notes": ["The gradients are for atoms at rest. Vzz is the tensor's principal value of largest size. A coupling is the size of eQVzz/h, for the isotope's tabulated quadrupole moment Q (Stone, IAEA, INDC(NDS)-0833, 2021). A site's number counts its element's sites in the structure's order.", "The gradients are those of the magnetic state, whose order, uneven filling of the orbitals or slight distortion can give a site a gradient or an asymmetry that the structure's symmetry forbids. Where it makes a site's atoms differ, the largest is given. An NQR line leaves out the hyperfine field of that order, which would split it."], "caution": "The crystal's structure or ground state is in some doubt; see the notes after the results.", "values": {"sites": {"La1": {"Vzz_1e21_V_per_m2": 11.3, "asymmetry": 0.6, "Vzz_axis": "along a", "isotope": "139La", "quadrupole_coupling_size_MHz": 56.4, "highest_NQR_line_MHz": 11.6}, "La2": {"Vzz_1e21_V_per_m2": -5.29, "asymmetry": 0.02, "Vzz_axis": "at 43° to its shortest bond (to Ge)", "isotope": "139La", "quadrupole_coupling_size_MHz": 26.3, "highest_NQR_line_MHz": 5.64}, "La3": {"Vzz_1e21_V_per_m2": -14.7, "asymmetry": 0.13, "Vzz_axis": "towards a neighbouring Ge", "isotope": "139La", "quadrupole_coupling_size_MHz": 73.1, "highest_NQR_line_MHz": 15.6}, "Mg1": {"Vzz_1e21_V_per_m2": 0.78, "asymmetry": 0.52, "isotope": "25Mg", "quadrupole_coupling_size_MHz": 3.73, "highest_NQR_line_MHz": 1.07}, "Mg2": {"Vzz_1e21_V_per_m2": 1.17, "asymmetry": 0.77, "isotope": "25Mg", "quadrupole_coupling_size_MHz": 5.64, "highest_NQR_line_MHz": 1.55}, "Ge1": {"Vzz_1e21_V_per_m2": 7.35, "asymmetry": 0.26, "isotope": "73Ge", "quadrupole_coupling_size_MHz": 34.8, "highest_NQR_line_MHz": 5.78}, "Ge2": {"Vzz_1e21_V_per_m2": 8.0, "asymmetry": 0.69, "isotope": "73Ge", "quadrupole_coupling_size_MHz": 37.9, "highest_NQR_line_MHz": 6.06}}}, "structure": {"cell": {"a": 10.323, "b": 10.533, "c": 10.777}, "sites": [["La", "8l", 0, 0.2008, 0.2568], ["La", "8m", 0.3036, 0, 0.3329], ["La", "8n", 0.2752, 0.173, 0], ["Mg", "2a", 0, 0, 0], ["Mg", "2c", 0.5, 0.5, 0], ["Ge", "4g", 0, 0.3289, 0], ["Ge", "4j", 0.5, 0, 0.1179]], "relaxed_in": "r²SCAN", "starting_structure": "a calculated one from the Alexandria database"}, "ground_state": {"method": "r²SCAN", "program": "dft", "energy_above_hull_meV_per_atom": 60, "magnetic_order": "ferromagnetic"}, "notes_on_the_results": {"notes": ["At Mg1, Mg2, Ge1 and Ge2, a coarser mesh of k-points may change the gradient by up to a quarter, or by 0.04 × 10²¹ V/m² where it is small.", "The remaining notes are on the crystal's structure and ground state.", "DFT often gives a metal weak moments that the real one lacks, so this one's may not be real."]}, "run_times": {"this_property": ["r²SCAN single point with electric field gradients (18 atoms, 7×7×7 k-mesh, spin-polarised): 8.3 min on 16 vCPUs (Intel Xeon).", "r²SCAN single point with electric field gradients on a coarser k-mesh as a check (18 atoms, 192 k-points, spin-polarised): 6.2 min on 16 vCPUs (Intel Xeon).", "Together these used 3.9 vCPU-hours."]}}